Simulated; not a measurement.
{"formula": "Rb2U3O8(IO3)4", "space_group": "P-1", "property": "refractive index and optical absorption", "method": {"name": "r²SCAN by independent particles, moved to HSE06's gap, without excitons, local fields, phonons or spin–orbit coupling", "program": "dft", "known_error": "In our tests on 54 crystals with direct gaps over 1.2 eV, it missed the refractive index measured below the gap by 3% on average, while Abbe numbers were about a quarter too high, and absorption near the edge was often only half the measured."}, "notes": ["The onsets share the error of HSE06's gap.", "Coordinates of k are in the reciprocal axes of the conventional cell.", "The remaining notes are on the crystal's structure and ground state.", "Where empty 5f levels set the gap, that in r²SCAN can be far narrower than a hybrid functional's, and we haven't tested it against measurement.", "With spin–orbit coupling a gap in r²SCAN is usually too narrow, so it needn't be nearer the real one than the gap without."], "caution": "Some of these results are doubtful; see the notes after them.", "values": {"refractive_index_at_long_wavelengths": 1.89, "electronic_permittivity": 3.58, "refractive_index_at_589_nm": 1.94, "refractive_index_at_589_nm_by_polarisation": {"nearly perpendicular to the ab plane": 1.84, "at 33° from b": 1.97, "at 35° from a": 2.0}, "birefringence_at_long_wavelengths": 0.147, "birefringence_at_589_nm": 0.159, "abbe_number": 28, "onset_of_direct_absorption_at_1_per_μm_eV": 4.1, "onset_above_band_gap_eV": 0.04, "onset_of_direct_absorption_at_10_per_μm_eV": 4.67, "direct_absorption_at_589_nm_per_μm": 0, "efficiency_of_an_ideal_solar_cell_0.5_μm_thick_by_direct_absorption_percent": 0.0}, "structure": {"cell": {"a": 7.079, "b": 8.012, "c": 9.163, "alpha": 91.17, "beta": 104.8, "gamma": 91.85}, "sites": [["Rb", "2i", 0.2449, 0.593, 0.8482], ["U", "1a", 0, 0, 0], ["U", "2i", 0.4508, 0.0798, 0.8063], ["I", "2i", 0.1227, 0.8014, 0.3784], ["I", "2i", 0.2981, 0.3496, 0.4397], ["O", "2i", 0.0491, 0.2131, 0.0686], ["O", "2i", 0.0493, 0.2847, 0.4438], ["O", "2i", 0.1092, 0.1092, 0.7146], ["O", "2i", 0.099, 0.6009, 0.2854], ["O", "2i", 0.2278, 0.9147, 0.2391], ["O", "2i", 0.3089, 0.9845, 0.9858], ["O", "2i", 0.3506, 0.5228, 0.5746], ["O", "2i", 0.426, 0.87, 0.7267], ["O", "2i", 0.4309, 0.1882, 0.5581], ["O", "2i", 0.4724, 0.2932, 0.8782]], "relaxed_in": "r²SCAN", "starting_structure": "a measured one from the Crystallography Open Database"}, "ground_state": {"method": "r²SCAN", "program": "dft", "energy_above_hull_meV_per_atom": 0, "magnetic_order": "none"}, "notes_on_the_results": {"notes": ["Every transition is moved up by 1.69 eV, which makes the least direct gap 4.06 eV, as in HSE06. That is also its band gap, to within 0.02 eV.", "The transition across r²SCAN's least direct gap, at a point near k = (0, 0.08, 0.15), is forbidden or nearly so: its Kane energy 2|p|²/m is under 0.01 eV. The first transition at that point whose mean Kane energy is 1 eV or more lies 2.77 eV higher.", "Some polarisation reaches 1 per μm at 4.08 eV, and at 4.84 eV all of them do, a spread of 0.76 eV. The first polarisation lies at 3° from a and the last at 27° from b, 88° apart. In between, the strongest absorption falls back to 1.6 per μm, at 4.46 eV.", "Up to 11 eV, the mean ε₂, smoothed by 0.1 eV, has peaks of 0.40 at 4.2 eV, 2.1 at 4.9 eV, 3.7 at 6.9 eV and 3.5 at 9.0 eV.", "Local fields, which are strong in a molecule or a molecular ion, would lower the index most along its bonds, and can halve the birefringence. With an empty 5f shell, the real absorption can begin far under HSE06's gap. UO₃'s begins about 1 eV under it (Wei et al., Chem. Sci. 16, 6744, 2025), and uranyl salts absorb from 2.5 eV (Skrodzki et al., Sci. Rep. 8, 11629, 2018), though our HSE06 gives UO₂F₂ a gap of 5.0 eV. If p, d or f levels of uranium and I form a band edge, spin–orbit coupling mixes them, which can brighten a weak or forbidden transition, though not one that parity forbids, and can shrink the spread between polarisations. r²SCAN misplaces the f levels of uranium, so the transitions from or to them are unreliable.", "Spin–orbit coupling, which is left out, narrows the least direct gap by 0.36 eV, and may move the onsets by as much.", "A uranyl group also absorbs light from about 2.5 eV (Skrodzki et al., 2018, Sci. Rep. 8, 11629), by an excitation within the group, which a band gap leaves out."]}, "run_times": {"this_property": ["HSE06 single point with band energies (29 atoms, 24 k-points, bands at 6 k-points): 4.2 min on 32 vCPUs (AMD EPYC).", "r²SCAN single point with independent-particle optics, 2 runs (29 atoms, 36 k-points): 35 s (1 k-point for the optics, 80 empty bands) and 7.9 min (137 empty bands, k·p interpolation between the k-points) on 16 vCPUs (AMD EPYC).", "Together these used 4.5 vCPU-hours."]}}